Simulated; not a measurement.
{"defect": "a dangling bond on Si, backed by two N and one O", "passivant": "OH", "place": "3.5 Å into the amorphous Si₂N₂O from interface 1, Si(001) under Si₂N₂O", "stack": "Si₂N₂O on Si(001)", "series": ["one dangling bond's passivants (at H178, a dangling bond on Si, backed by two N and one O) in a stack of Si₂N₂O on Si(001), by the passivant", "OH on the dangling bonds in a stack of Si₂N₂O on Si(001)"], "model": "The clean cell has 244 atoms and is 11.5 × 11.5 Å in the plane. It repeats 18 Å of Si and 10 Å of amorphous Si₂N₂O, with no vacuum. In the plane the Si has r²SCAN's lattice constant (a = 5.444 Å). The film is one small, fully bonded network of about 2.9 g/cm³, which stands in for the glass. The channel's atoms with one, two and three bonds to O or N number 2, 6 and 1 at interface 1, and 2, 6 and 1 at interface 2. The cell is one of 48 networks that were annealed by switching bonds under a model of springs, with eight H atoms on chosen sorts of site. The learned potential PET-MAD relaxed the lowest, and r²SCAN chose among eight for a low energy, a clean gap, a small field in the channel and a usual density. The first choice broke bonds as it aged, and this is a later one. The cell was aged until 47 anneals and pushes with PET-MAD proposed nothing that r²SCAN put 0.01 eV lower. r²SCAN then relaxed its atoms and its period. A real interface has many local structures, and this is only one.", "method": "Plane-wave PAW DFT in our DFT code, with waves that fade out about a cutoff of 510 eV and end at 561, the one k-point (¼, ¼, ¼) and 0.01 eV of Gaussian smearing. The meta-GGA r²SCAN and the screened hybrid HSE06 each relaxed all the atoms, at a fixed lattice. The learned potential PET-MAD, which knows no charge, relaxed 12 starts of the bare defect and 80 with the passivant, and proposed their forms. Rough neutral single points, and then the relaxed states' orbitals, suggested which charges could be stable with the Fermi level between about -1.6 and 2.7 eV on HSE06's scale below. No charge past ±4 was tried, nor past ±2 in a cell that differs from the clean one only by an O atom or an added H. r²SCAN relaxed the likeliest forms, and any that were built by rule, with the charge +1, 0 or −1 when bare and 0 with the passivant. In each charge that the passivated one held, it also relaxed any new form among the lowest two that another learned potential found from those forms and 32 or more distortions. For the passivated defect that search had two rounds, whose starts and forms are counted together, repeats included. The second had more and other distortions, and handed up to twice as many forms to r²SCAN. HSE06 relaxed the lowest of them, and further starts. Each charge's lowest state was then solved again with a free spin and a search for lower electronic states. A charge counts only if it stays at the defect, and its periodic images are removed by this study's own solution of Komsa and Pasquarello's model for layered dielectrics. The single points are only of the charges that HSE06 holds. So small a cell can't show a shallow level. A layer's band edges are calculated apart, in the same functional on a k-mesh, and lined up by the potential at its inner atoms. They are the bulk material's, and lack a thin layer's confinement, though a monolayer's are those of the lone sheet. A crystal's have r²SCAN's shift from spin–orbit coupling, which nothing else has, and a glass's lie in the tails of its bands. No energy has vibrations or temperature.", "known_errors": "Against 10 measured activation energies of H₂'s reaction with dangling bonds and of the H's loss, with zero-point terms, HSE06 was 0.35 eV off on average (16% of their size). That missed our marks, but beat predicting no change between like cases. The others' mean misses were: HISS 0.36 eV (17%), r²SCAN 0.39 eV (18%). At the Si and Ge of a channel, its barriers counted from H₂ in the gas were on average 0.33 eV too low (21%), and its energies to free an H atom 0.48 eV too high (18%). Some of the measured barriers count from H₂ dissolved in the oxide, which could move that first error by 0.1 eV (6%) either way. Those are all in Si, SiGe, SiC or SiO₂, and no other material's, passivant's or step's energy was checked. r²SCAN's anharmonic X–H stretches were on average 2.6% from 12 measured ones, some of them on free surfaces. That failed our check, as it did no better between like cases than predicting no change. Against 10 measured levels of dangling bonds at Si and SiC under SiO₂, HSE06 was 0.58 eV off on average (28% of the gap). That failed our check, as it did no better between like cases than predicting no change. On Si its +1/0 levels were on average 0.31 eV too low (28%), and its 0/−1 levels 0.13 eV too high (12%). On SiC those of a C adatom over a second-layer C, which may not be the measured centre, were 2.01 eV too high (62%). Against 46 measured levels of main-group defects in bulk crystals, placed in the middle of such stacks' channels, HSE06 gave a value for 43, and was 0.13 eV off on average (7% of the gap). That missed our marks, but beat predicting no change between like cases. Against 24 measured levels of transition metals placed likewise, HSE06 was 0.18 eV off on average (13% of the gap). That passed our check. Against 9 measured levels in insulators, which are less surely assigned, HSE06 gave a value for 7, and was 0.54 eV off on average (8% of the insulator's calculated gap), mostly too low. That missed our marks, but beat predicting no change between like cases. Against 36 measured valence offsets at insulators, HSE06 was 0.73 eV off on average (36% of their size), mostly too low. That missed our marks, but beat predicting no change between like cases. HSE06's isotropic hyperfine couplings were a median of 22% from 9 measured ones. That missed our marks, but beat predicting no change between like cases. A 4×4 k-mesh moved r²SCAN's formation energies of seven defects by up to 0.03 eV (about 1%) in a stack on Si that is 12 Å wide, and a Si vacancy's by 0.18 eV (about 5%) in one of 11 Å. The search for forms had one round unless the method says two, and it can miss a lower one, above all in a glass. After one round, a harder search put some charge over 0.1 eV lower in r²SCAN in 18 of 70 random defects, by 0.55 eV on average (19% of those formation energies) and up to 1.3. After two, a third round did so in 8 of 50 others, by 0.47 eV on average (23% of those formation energies) and up to 1.0. A state with fewer than two unpaired electrons had our DFT code's light search for lower electronic states, and its standard one lowered none of 180 such states. In 139 defects, VASP's r²SCAN levels on the same structures differed by 0.02 eV on average (0.8% of the first layer's HSE06 gap). In 73 cases drawn at random, a wider search from another seed found a passivated form over 0.1 eV lower in r²SCAN for 21, by up to 3.44 eV (74% of its binding energy). In 69 cases, VASP's r²SCAN binding energy on the same structures differed by 0.03 eV on average (0.5%).", "notes": ["The stack was built round an H atom at this site, so a larger passivant may have less room than one that was there as the insulator grew.", "In each charge the search preferred forms in which the passivant stays as a cap on that atom. One with other bonds can be lower.", "Bare: The defect may have further levels in its own layer's wider gap, since a charge whose orbital lies in the bands of Si can't be kept on it here.", "Bare: At a level outside the gap of Si, one of the two charges would in time give its carrier to those bands. It stays at the defect here, since this thin cell's gap is wider or its own atoms hold it.", "With the passivant: No other charge was run, as no form had an orbital at the defect that could take one in that range. This cell can't show a shallow level.", "With the passivant: The defect may have further levels in its own layer's wider gap, since a charge whose orbital lies in the bands of Si can't be kept on it here."], "conventions": "Edges, levels and orbitals count from each functional's own valence edge of Si, where that layer comes nearest to the bare defect. A built-in field makes that edge vary with depth, which moves any energy that changes the charge. A binding energy is what it takes to remove the passivant, and a reaction energy is negative where passivation gives energy off. An energy at an edge or at mid-gap has the Fermi level there in Si, and each defect in its lowest held charge. Atoms keep their numbers in the clean stack, added ones follow those, and z runs across the layers. Each near atom is at its periodic image nearest the defect, so a bond may cross the cell's edge. An IAO charge is an atom's charge in our DFT code's intrinsic atomic orbitals.", "band_edges_eV": {"HSE06": {"Si": {"valence": 0.0, "conduction": 1.13}, "amorphous Si₂N₂O": {"valence": -1.62, "conduction": 3.38}}, "HISS": {"Si": {"valence": 0.0, "conduction": 1.41}, "amorphous Si₂N₂O": {"valence": -1.92, "conduction": 3.96}}, "TASK": {"Si": {"valence": 0.0, "conduction": 1.0}, "amorphous Si₂N₂O": {"valence": -1.51, "conduction": 3.79}}, "r²SCAN": {"Si": {"valence": 0.0, "conduction": 0.76}, "amorphous Si₂N₂O": {"valence": -1.26, "conduction": 2.81}}, "G₀W₀ from HSE06, in the bulk crystal, on HSE06's scale, with no like correction to the defect's levels": {"known_error": "G₀W₀'s edges aren't shown to be better than the hybrids'. It has no vertex terms or vibrations, its gap of Si is 1.41 eV, or 26% over the 1.12 measured at room temperature, and a start from r²SCAN made seven crystals' gaps 6 to 15% narrower.", "Si": {"valence": -0.55, "conduction": 0.86}}}, "binding_energy_eV": {"against a free OH radical": {"with both in charge 0": {"HSE06": 5.5, "HISS": 5.67, "r²SCAN": 5.59}, "at the valence edge": {"HSE06": 5.5, "HISS": 5.67, "r²SCAN": 5.59}, "at mid-gap": {"HSE06": 5.5, "HISS": 5.67, "r²SCAN": 5.59}, "at the conduction edge": {"HSE06": 5.5, "HISS": 5.67, "r²SCAN": 5.59}}}, "reaction_energy_at_mid-gap_eV": {"exchanging atoms with O₂ molecules and H₂ molecules": {"HSE06": -5.11, "HISS": -5.44, "r²SCAN": -5.14}, "from H₂O, giving off 1/2 H₂": {"HSE06": -2.5, "HISS": -2.68, "r²SCAN": -2.66}}, "effect on the gap of Si": {"bare, it is neutral across the gap; with the passivant, it is neutral across the gap": ["HSE06", "HISS", "r²SCAN"]}, "lowest_held_charges_as_the_Fermi_level_rises_through_that_gap": {"bare": {"HSE06": ["0"], "HISS": ["0"], "TASK": ["0"], "r²SCAN": ["0"]}, "passivated": {"HSE06": ["0"], "HISS": ["0"], "r²SCAN": ["0"]}}, "charge_transition_levels_eV": {"bare": {"+1/0": {"HSE06": -0.45, "HISS": -0.35, "TASK": -0.82, "r²SCAN": -0.82}, "0/−1": {"HSE06": 1.35, "HISS": 1.69, "TASK": 1.37, "r²SCAN": 1.11}}, "passivated": "No deep level was found."}, "agreement_of_the_functionals": {"spread_of_the_binding_energy_at_mid-gap": "0.17 eV, or 3% of HSE06's binding energy", "all_give_the_reaction_with_the_elements_one_sign": true, "all_give_one_effect_on_the_gap": true}, "bare_at_mid-gap_in_HSE06": [{"charge": "0", "net_spin_moment_mu_B": 1, "atoms": [{"atom": "Si177", "bonds_angstrom": {"O224": 1.637, "N145": 1.75, "N136": 1.755}, "bond_angles_degrees": [100.0, 107.4, 108.0], "iao_charge": 1.19, "iao_charge_in_the_clean_stack": 1.35}], "largest_move_of_a_host_atom_angstrom": {"within 5 Å": 0.07, "beyond": 0.03}, "hirshfeld_spins": {"Si177": 0.64}, "hyperfine_couplings_MHz": [{"atom": "Si177", "isotope": "Si-29", "isotropic": -1067.2, "principal_values": [-1197.0, -1002.7, -1001.9]}, {"atom": "O224", "isotope": "O-17", "isotropic": -56.1, "principal_values": [-70.9, -49.3, -48.1]}, {"atom": "N145", "isotope": "N-14", "isotropic": 35.4, "principal_values": [31.0, 31.5, 43.9]}, {"atom": "N136", "isotope": "N-14", "isotropic": 29.9, "principal_values": [26.9, 27.2, 35.4]}], "localised_orbitals": [{"eV": -1.05, "spin": "up", "filling": 1.0, "share_on_the_near_atoms": 0.43, "largest_shares": {"Si177": 0.25, "N145": 0.05}}, {"eV": 2.13, "spin": "down", "filling": 0.0, "share_on_the_near_atoms": 0.7, "largest_shares": {"Si177": 0.43}}], "included_correction_for_periodic_images_eV": 0.0}], "passivated_in_HSE06": [{"charge": "0", "net_spin_moment_mu_B": 0, "atoms": [{"atom": "O245", "bonds_angstrom": {"H246": 0.968, "Si177": 1.588}, "bond_angles_degrees": [122.0], "iao_charge": -0.85}, {"atom": "H246", "bonds_angstrom": {"O245": 0.968}, "iao_charge": 0.39}, {"atom": "Si177", "bonds_angstrom": {"O245": 1.588, "O224": 1.622, "N136": 1.73, "N145": 1.734}, "bond_angles_degrees": [102.7, 107.5, 108.1, 108.8, 112.9, 115.9], "iao_charge": 1.65, "iao_charge_in_the_clean_stack": 1.35}], "new_bonds_angstrom": {"Si177–O245": 1.59, "O245–H246": 0.97}, "largest_move_of_a_host_atom_angstrom": {"within 5 Å": 0.13, "beyond": 0.07}, "included_correction_for_periodic_images_eV": 0.0, "near_atoms_angstrom": {"O245": [-0.39, 0.21, -0.08], "H246": [-0.07, 0.86, 0.56], "Si177": [0.46, -1.07, -0.48], "O224": [2.06, -0.83, -0.36], "N136": [0.24, -1.33, -2.18], "N145": [0.05, -2.54, 0.34], "O230": [-0.05, 1.85, 1.85], "H168": [-2.0, -1.71, 1.18], "O220": [-2.33, -1.25, -1.31], "Si184": [-1.37, -1.06, -2.62], "O231": [-1.8, 2.23, -1.31], "H174": [-0.11, 2.36, -2.2], "Si204": [-1.5, 1.72, 2.56], "Si205": [1.21, 1.67, 2.8], "O241": [-1.45, 0.22, 3.16], "N125": [-2.62, 2.13, 1.38], "Si196": [2.85, -2.27, -0.54], "Si197": [1.13, -3.59, 1.28], "Si190": [0.84, -2.88, -2.65], "Si182": [-0.51, -3.97, -0.54], "O239": [2.12, -3.16, -1.69]}}], "hydrogen's_vibrations_in_r²SCAN": {"charge": "0", "stretches_with_only_that_bond's_atoms_moving_per_cm": [{"bond": "O245–H246", "length_angstrom": 0.971, "with_H": {"harmonic": 3522, "anharmonic_fundamental": 3251}, "with_D": {"harmonic": 2564, "anharmonic_fundamental": 2421}}]}, "higher_forms_with_the_passivant": {"charge 0": {"r²SCAN": [{"eV_higher": 0.08, "net_spin_moment_mu_B": 0, "new_bonds_angstrom": {"Si177–O245": 1.59, "O245–H246": 0.97}}]}}, "run_times": ["r²SCAN relaxation in our DFT code, 16 runs (243 to 245 atoms): 43 to 255 s each on 16 vCPUs (AMD EPYC).", "search of the defect's forms with the learned potential PET-MAD, 3 runs (243 to 245 atoms): 252 to 1,303 s each on 16 vCPUs (AMD EPYC, Intel Xeon).", "r²SCAN single point with a search for lower states in our DFT code, 5 runs (243 to 245 atoms): 87 to 236 s each on 16 vCPUs (AMD EPYC).", "r²SCAN rough single points on the proposed forms in our DFT code, 7 runs (243 to 245 atoms): 40 to 109 s each on 16 vCPUs (AMD EPYC).", "HSE06 relaxation in our DFT code (244 atoms): 251 s on 16 vCPUs (AMD EPYC).", "HSE06 single point with a search for lower states in our DFT code (244 atoms): 364 s on 32 vCPUs (AMD EPYC).", "HSE06 relaxation in our DFT code, 3 runs (243 atoms): 14 to 20 s each on one H200.", "HSE06 single point with a search for lower states in our DFT code, 3 runs (243 atoms): 28 to 40 s each on one H200.", "HISS single point with a search for lower states in our DFT code, 3 runs (243 atoms): 45 to 48 s each on one H200.", "HISS single point with a search for lower states in our DFT code (244 atoms): 365 s on 32 vCPUs (AMD EPYC).", "TASK single point with a search for lower states in our DFT code, 4 runs (243 to 244 atoms): 93 to 298 s each on 16 vCPUs (AMD EPYC).", "relaxations with a learned potential, and not DFT, 2 runs (245 atoms): 8 to 15 s each on one shared H100.", "HSE06 relaxation in our DFT code (245 atoms): 15 s on one H100.", "HSE06 single point with a search for lower states in our DFT code (245 atoms): 35 s on one H100.", "HISS single point with a search for lower states in our DFT code (245 atoms): 44 s on one H100.", "r²SCAN displacements of hydrogen in our DFT code (245 atoms): 438 s on 16 vCPUs (Intel Xeon)."]}